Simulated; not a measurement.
{"formula": "Zn8Se7S", "space_group": "F-43m", "property": "quasiparticle band gap", "method": {"name": "G₀W₀ from r²SCAN, without phonons or spin–orbit coupling, but for the values that name the coupling", "program": "dft", "known_error": "In our tests on 44 semiconductors without heavy atoms, none an oxide, G₀W₀ from r²SCAN missed the measured band gap by 0.15 eV on average, and was more often too wide."}, "notes": ["Whether the gap is direct is left open, since the calculated cell is nearly 8 copies of a smaller one, whose bands it folds together.", "For the gap with spin–orbit coupling, each band edge is moved as the coupling moves it in r²SCAN.", "The DFT code gives the quasiparticle levels, and our own scripts extrapolate them in plane waves and k-points and interpolate them onto a denser mesh of k-points."], "structure": {"cell": {"a": 11.264}, "sites": [["Zn", "16e", 0.1252, 0.1252, 0.1252], ["Zn", "16e", 0.6216, 0.6216, 0.6216], ["Se", "4a", 0, 0, 0], ["Se", "24g", 0.5006, 0.25, 0.25], ["S", "4b", 0.5, 0.5, 0.5]], "relaxed_in": "r²SCAN", "starting_structure": "an ordered model of a disordered alloy, made by putting other elements into a structure from the Materials Project or the Crystallography Open Database and relaxing it with the learned potential PET-OMat"}, "values": {"band_gap_eV": 2.75, "gap_type": null, "least_direct_gap_eV": null, "numerical_error_eV": 0.06, "quasiparticle_weight_at_valence_top": 0.78, "quasiparticle_weight_at_conduction_bottom": 0.81, "gap_between_the_same_states_in_r²SCAN_eV": 1.91, "gap_between_the_same_states_with_bare_exchange_eV": 8.5, "band_gap_with_spin_orbit_eV": 2.63}, "ground_state": {"method": "r²SCAN", "program": "dft", "energy_above_hull_meV_per_atom": 5, "band_gap_eV": 1.91, "magnetic_order": "none"}, "notes_on_the_results": {"notes": ["On 32 k-points, with the screening and the empty bands cut off at 100 eV, G₀W₀'s gap is an unconverged 2.74 eV. Extrapolating the mesh, from 16 and 32 points, changes that by +0.01 eV. Extrapolating the basis, by runs with harder PAW files and cutoffs of up to 260 eV on a coarser mesh, and by a remainder that is fitted to higher cutoffs in small cells, changes it by −0.01 eV. The numerical error is about ±0.06 eV, mostly from the basis."]}, "run_times": {"this_property": ["G₀W₀@r²SCAN quasiparticle energies with their ground state, 5 runs (16 atoms): from 8 s (1 k-point, 918 bands, 100 eV screening cutoff) to 38 s (16 k-points, 918 bands, 100 eV screening cutoff) on 4 vCPUs (AMD EPYC), summing to 1.8 min.", "G₀W₀@r²SCAN quasiparticle energies with their ground state, 2 runs (16 atoms): 25 s (1 k-point, 3,540 bands, 260 eV screening cutoff) and 47 s (32 k-points, 918 bands, 100 eV screening cutoff) on 16 vCPUs (AMD EPYC).", "r²SCAN single point with band energies, 2 runs (16 atoms, 3×3×3 k-mesh, bands at 1 k-point): 9 to 12 s each on 4 vCPUs (Intel Xeon).", "r²SCAN+SOC single point with band energies (16 atoms, 3×3×3 k-mesh, with a search for the band edges over many further k-points): 17 s on 16 vCPUs (Intel Xeon).", "Together these used 32 vCPU-minutes."]}}